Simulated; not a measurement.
{"series": "Ions by the loss of X from Ga(NH2)X, in the gas", "what_changes": "the ligand X", "about": "These values are gathered from the members' own records, and the series may have further members that aren't given here. A pair of members is compared in the methods that have both. The methods disagree on it if two put it in opposite orders, each by more than any stated margin, and it's otherwise too close to tell if one is within that margin. Signs are counted likewise. A percentage is null where the mean size is within the margin. Agreement between methods doesn't show that they're right.", "quantities": [{"quantity": "the threshold at 0 K of dissociative attachment, with the electron on what is lost, in eV", "methods_and_checks": ["A threshold is the least energy that an electron has to bring for the parts at rest, with no barrier or resonance calculated, and a negative one means that the step gives out energy. Single points in PySCF, in a triple-zeta basis with diffuse functions (quadruple zeta for CCSD(T)), on ωB97X-D3(BJ) structures, with a shared spin–orbit shift and, unless the value is vertical, zero-point energy. A member may never have been made. Each ion has the lowest form that any start reached. Other isomers weren't searched for, and may lie lower. Thresholds of attachment aren't checked against measurements."], "members": [{"member": "e⁻ + GaH(NH2) → Ga(NH2) + H⁻ (X = H)", "ωB97M-V": 0.48, "PBE0-D3(BJ)": 0.72, "r²SCAN-D4": 0.76, "B2GP-PLYP-D3(BJ)": 0.74, "CCSD(T)": 0.55}, {"member": "e⁻ + GaMe(NH2) → Ga(NH2) + CH3⁻ (X = Me)", "ωB97M-V": 1.01, "PBE0-D3(BJ)": 1.22, "r²SCAN-D4": 1.24, "B2GP-PLYP-D3(BJ)": 1.13, "CCSD(T)": 1.02}, {"member": "e⁻ + GaF(NH2) → Ga(NH2) + F⁻ (X = F)", "ωB97M-V": 0.09, "PBE0-D3(BJ)": 0.25, "r²SCAN-D4": 0.4, "B2GP-PLYP-D3(BJ)": 0.16, "CCSD(T)": 0.15}, {"member": "e⁻ + GaCl(NH2) → Ga(NH2) + Cl⁻ (X = Cl)", "ωB97M-V": -1.2, "PBE0-D3(BJ)": -1.0, "r²SCAN-D4": -0.93, "B2GP-PLYP-D3(BJ)": -1.08, "CCSD(T)": -1.15}, {"member": "e⁻ + Ga(NH2)2 → Ga(NH2) + NH2⁻ (X = NH2, amido)", "ωB97M-V": 0.89, "PBE0-D3(BJ)": 1.1, "r²SCAN-D4": 1.14, "B2GP-PLYP-D3(BJ)": 0.99, "CCSD(T)": 0.9}], "agreement": {"margin": 0.05, "all methods": {"on_each_member's_sign": {"agree": 5, "disagree": 0}, "on_each_pair's_order": {"agree": 10, "disagree": 0}}, "PBE0-D3(BJ) against ωB97M-V": {"on_each_member's_sign": {"agree": 5, "disagree": 0}, "on_each_pair's_order": {"agree": 10, "disagree": 0}, "mean_difference": 0.204, "mean_absolute_difference_as_percent_of_the_mean_size": 27.8, "mean_absolute_difference_in_changes_between_members_as_percent_of_their_mean_size": 3.3}, "r²SCAN-D4 against ωB97M-V": {"on_each_member's_sign": {"agree": 5, "disagree": 0}, "on_each_pair's_order": {"agree": 10, "disagree": 0}, "mean_difference": 0.268, "mean_absolute_difference_as_percent_of_the_mean_size": 36.5, "mean_absolute_difference_in_changes_between_members_as_percent_of_their_mean_size": 3.6}, "B2GP-PLYP-D3(BJ) against ωB97M-V": {"on_each_member's_sign": {"agree": 5, "disagree": 0}, "on_each_pair's_order": {"agree": 10, "disagree": 0}, "mean_difference": 0.134, "mean_absolute_difference_as_percent_of_the_mean_size": 18.3, "mean_absolute_difference_in_changes_between_members_as_percent_of_their_mean_size": 7.7}, "CCSD(T) against ωB97M-V": {"on_each_member's_sign": {"agree": 5, "disagree": 0}, "on_each_pair's_order": {"agree": 10, "disagree": 0}, "mean_difference": 0.04, "mean_absolute_difference_as_percent_of_the_mean_size": 5.4, "mean_absolute_difference_in_changes_between_members_as_percent_of_their_mean_size": 3.3}}}, {"quantity": "the threshold at 0 K of dissociative ionisation, in eV", "methods_and_checks": ["A threshold is the least energy that an electron has to bring for the parts at rest, with no barrier or resonance calculated, and a negative one means that the step gives out energy. Single points in PySCF, in a triple-zeta basis with diffuse functions (quadruple zeta for CCSD(T)), on ωB97X-D3(BJ) structures, with a shared spin–orbit shift and, unless the value is vertical, zero-point energy. A member may never have been made. Each ion has the lowest form that any start reached. Other isomers weren't searched for, and may lie lower. The check that follows covers only the members that are marked as within it. On 16 measured thresholds of dissociative ionisation (of halomethanes, three hydrides and three carbonyls), ωB97M-V is off by a mean of 0.25 eV (2.1%), which passes the limit of 3% that was set beforehand, as do its trends."], "members": [{"member": "e⁻ + GaH(NH2) → Ga(NH2)⁺ + H + 2 e⁻ (X = H)", "ωB97M-V": 9.74, "PBE0-D3(BJ)": 9.74, "r²SCAN-D4": 9.97, "B2GP-PLYP-D3(BJ)": 9.76, "CCSD(T)": 9.87}, {"member": "e⁻ + GaMe(NH2) → Ga(NH2)⁺ + CH3 + 2 e⁻ (X = Me)", "ωB97M-V": 9.56, "PBE0-D3(BJ)": 9.6, "r²SCAN-D4": 9.63, "B2GP-PLYP-D3(BJ)": 9.59, "CCSD(T)": 9.67}, {"member": "e⁻ + GaF(NH2) → Ga(NH2)⁺ + F + 2 e⁻ (X = F)", "ωB97M-V": 11.93, "PBE0-D3(BJ)": 11.92, "r²SCAN-D4": 12.21, "B2GP-PLYP-D3(BJ)": 12.03, "CCSD(T)": 12.09}, {"member": "e⁻ + GaCl(NH2) → Ga(NH2)⁺ + Cl + 2 e⁻ (X = Cl)", "ωB97M-V": 10.88, "PBE0-D3(BJ)": 10.96, "r²SCAN-D4": 11.17, "B2GP-PLYP-D3(BJ)": 10.94, "CCSD(T)": 10.97}, {"member": "e⁻ + Ga(NH2)2 → Ga(NH2)⁺ + NH2 + 2 e⁻ (X = NH2, amido)", "ωB97M-V": 10.06, "PBE0-D3(BJ)": 10.08, "r²SCAN-D4": 10.2, "B2GP-PLYP-D3(BJ)": 10.15, "CCSD(T)": 10.22}], "agreement": {"margin": 0.05, "all methods": {"on_each_member's_sign": {"agree": 5, "disagree": 0}, "on_each_pair's_order": {"agree": 10, "disagree": 0}}, "PBE0-D3(BJ) against ωB97M-V": {"on_each_member's_sign": {"agree": 5, "disagree": 0}, "on_each_pair's_order": {"agree": 10, "disagree": 0}, "mean_difference": 0.026, "mean_absolute_difference_as_percent_of_the_mean_size": 0.3, "mean_absolute_difference_in_changes_between_members_as_percent_of_their_mean_size": 3.7}, "r²SCAN-D4 against ωB97M-V": {"on_each_member's_sign": {"agree": 5, "disagree": 0}, "on_each_pair's_order": {"agree": 10, "disagree": 0}, "mean_difference": 0.202, "mean_absolute_difference_as_percent_of_the_mean_size": 1.9, "mean_absolute_difference_in_changes_between_members_as_percent_of_their_mean_size": 9.9}, "B2GP-PLYP-D3(BJ) against ωB97M-V": {"on_each_member's_sign": {"agree": 5, "disagree": 0}, "on_each_pair's_order": {"agree": 10, "disagree": 0}, "mean_difference": 0.06, "mean_absolute_difference_as_percent_of_the_mean_size": 0.6, "mean_absolute_difference_in_changes_between_members_as_percent_of_their_mean_size": 3.7}, "CCSD(T) against ωB97M-V": {"on_each_member's_sign": {"agree": 5, "disagree": 0}, "on_each_pair's_order": {"agree": 10, "disagree": 0}, "mean_difference": 0.13, "mean_absolute_difference_as_percent_of_the_mean_size": 1.2, "mean_absolute_difference_in_changes_between_members_as_percent_of_their_mean_size": 3.2}}}]}